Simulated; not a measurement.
{"formula": "KPbYCl6", "space_group": "P-31c", "property": "relaxed structure and formation energy", "method": {"name": "r²SCAN+rVV10", "program": "dft"}, "notes": ["A learned potential took the relaxation's first steps, and DFT finished it. No distortion of lower symmetry was looked for, except any that an order of spins or orbitals brings, so the crystal may be unstable against one.", "The values with spin–orbit coupling rest on a further run, with no atom moved. All the others leave it out. In our tests on four compounds of Pb, formation energies lay 0.12 eV per atom below measured enthalpies on average without the coupling, and 0.03 below with it.", "The hull is built from a list of measured and predicted phases of these elements, in the same method. Most of those were relaxed by a learned potential and then loosely by DFT, which in a few left the potential's cell as it was.", "In our tests the cohesive energies of 22 transition metals missed by 0.4 eV per atom on average, and a compound carries its elements' errors in proportion.", "Without spin–orbit coupling, which lowers free atoms of Tl, Pb, Bi and Po, the cohesive energy is too high.", "The formation energy is relative to bcc K, fcc Pb, hcp Y (ferromagnetic in r²SCAN+rVV10, unlike the real metal; the moments lower that metal by about 40 meV per Y atom) and Cl₂ molecules.", "Our list of phases has no other structure of this formula, so none was compared.", "The gap of a halide in r²SCAN+rVV10 is typically 25 to 35% too narrow, by our tests.", "With spin–orbit coupling a gap in r²SCAN+rVV10 is usually too narrow, so it needn't be nearer the real one than the gap without."], "values": {"formation_energy_eV_per_atom": -2.189, "energy_above_hull_meV_per_atom": 44, "cohesive_energy_eV_per_atom": 3.99, "band_gap_eV": 4.96, "gap_is_direct": false, "least_direct_gap_eV": 5.05, "density_g_per_cm3": 3.19, "volume_Å3_per_atom": 31.71, "magnetic_order": "none", "formation_energy_with_spin_orbit_eV_per_atom": -2.154, "band_gap_with_spin_orbit_eV": 4.17, "least_direct_gap_with_spin_orbit_eV": 4.2, "dimensions_of_bonding": 3, "is_polar": false, "nearest_neighbours_Å": {"Y–Cl": 2.64, "Pb–Cl": 2.89, "K–Cl": 3.1}, "neighbours": {"K": "6 Cl at 3.10 Å [KCl₆ octahedron, angles 85 to 95°]", "Pb": "6 Cl at 2.89 Å [PbCl₆ octahedron, angles 77 to 95°]", "Y": "6 Cl at 2.64 Å [YCl₆ octahedron, angles 86 to 93°]", "Cl": "1 Y at 2.64 Å, 1 Pb at 2.89 Å and 1 K at 3.10 Å"}, "lowest_mixture_of_other_formulas": [{"formula": "KY2Cl7", "space_group": "P2_1/c", "share_of_atoms": 0.37, "formation_energy_eV_per_atom": -2.654, "structure_is_from": "the Materials Project"}, {"formula": "PbCl2", "space_group": "Pnma", "share_of_atoms": 0.333, "formation_energy_eV_per_atom": -1.464, "structure_is_from": "the Materials Project"}, {"formula": "K2YCl5", "space_group": "Pnma", "share_of_atoms": 0.296, "formation_energy_eV_per_atom": -2.572, "structure_is_from": "the Materials Project"}], "energy_above_that_mixture_meV_per_atom": 44}, "structure": {"cell": {"a": 7.247, "c": 12.547}, "sites": [["K", "2b", 0, 0, 0], ["Pb", "2c", "1/3", "2/3", 0.25], ["Y", "2d", "2/3", "1/3", 0.25], ["Cl", "12i", 0.0256, 0.3758, 0.63]], "relaxed_in": "r²SCAN+rVV10", "before_relaxation": {"source": "a calculated one from the Alexandria database", "space_group": "P-31c", "cell": {"a": 7.323, "c": 13.382}, "sites": [["K", "2b", 0, 0, 0], ["Pb", "2c", "1/3", "2/3", 0.25], ["Y", "2d", "2/3", "1/3", 0.25], ["Cl", "12i", 0.0263, 0.3771, 0.6363]]}}, "notes_on_the_results": {"notes": ["Through its 6 Cl, Pb shares edges with 3 Y. Through its 6 Cl, Y shares edges with 3 Pb. That count leaves out K.", "No moments survive from a start with parallel spins.", "The band gap is indirect, from a point near k = (0.2, 0.2, 0) to Γ. The least direct gap lies at a point near k = (0.23, −0.11, 0.02). Here k is in the reciprocal axes of the conventional cell."], "on_the_method": {"known_error": "On compounds with a large volume per atom in our tests, it missed measured formation enthalpies by 0.06 eV per atom and volumes by 1.7% on average. Its competing phases and elements may have used any of our builds. Put on one zero, their energies agreed within 0.13 meV per atom in nine of ten, but about one magnetic run in fifty ended in another state."}}, "run_times": {"relaxation_and_ground_state": ["The learned potential PET-MAD, first guess at the structure, which DFT may not use (18 atoms): 10 s on 4 vCPUs (AMD EPYC).", "r²SCAN+rVV10 single point, 2 runs (18 atoms): 8 s (32 k-points, spin-polarised) and 12 s (75 k-points) on 16 vCPUs (Intel Xeon).", "r²SCAN+rVV10 single point (18 atoms, 12 k-points): 6 s on 4 vCPUs (AMD EPYC).", "r²SCAN+rVV10 relaxation (18 atoms, 32 k-points, 6 steps): 11 s on 16 vCPUs (Intel Xeon).", "r²SCAN+rVV10 single point with band energies, 3 runs (18 atoms, 32 k-points): from 7 s (bands at 27 k-points) to 12 s (bands at 25 k-points) on 16 vCPUs (Intel Xeon), summing to 30 s.", "r²SCAN+rVV10+SOC single point with band energies, 2 runs (18 atoms, 12 k-points): 14 s (bands at 10 k-points) and 29 s (with a search for the band edges over many further k-points) on 16 vCPUs (Intel Xeon).", "Together these used 29 vCPU-minutes."]}}